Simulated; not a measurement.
{"formula": "Pb2CdBr6", "space_group": "P-3", "property": "refractive index and optical absorption", "method": {"name": "r²SCAN with spin–orbit coupling, by independent particles, with the shift that would give HSE06's gap without the coupling, and without excitons, local fields or phonons", "program": "dft", "known_error": "In our tests it missed 15 measured gaps of compounds of Tl, Pb or Bi by 0.4 eV on average, mostly too low, and eight refractive indices were 4% too high."}, "notes": ["Each transition is smeared by 0.1 eV, which limits how well an onset is placed.", "Local fields would lower the index and the absorption most for light polarised perpendicular to its layers. In our tests on four layered semiconductors, that index less the one within the layers was 0.2 to 0.6 too high, so a large birefringence may be half the real one, and a small one many times too small or of the wrong sign.", "If this is a halide perovskite, its gap with the coupling is far too narrow: in our tests by 0.5 eV with germanium, and in static cubic cells by 1.1 to 2.1 with tin and 1.5 with lead.", "The remaining notes are on the crystal's structure and ground state.", "Without spin–orbit coupling, the gap in r²SCAN+rVV10 of a halide of Tl or Pb is typically about 10% too narrow.", "With spin–orbit coupling a gap in r²SCAN+rVV10 is usually too narrow, so it needn't be nearer the real one than the gap without."], "caution": "The crystal's structure or ground state is in some doubt; see the notes after the results.", "structure": {"cell": {"a": 7.454, "c": 5.845}, "sites": [["Pb", "2d", "1/3", "2/3", 0.0929], ["Cd", "1a", 0, 0, 0], ["Br", "6g", 0.0723, 0.3475, 0.7465]], "relaxed_in": "r²SCAN+rVV10", "starting_structure": "a calculated one, made by putting other elements into a structure from the Materials Project or the Crystallography Open Database and relaxing it with the learned potential PET-OMat"}, "values": {"refractive_index_at_long_wavelengths": 2.23, "electronic_permittivity": 4.95, "refractive_index_at_589_nm": 2.35, "refractive_index_at_589_nm_by_polarisation": {"across c": 2.39, "along c": 2.26}, "birefringence_at_long_wavelengths": 0.106, "birefringence_at_589_nm": 0.132, "abbe_number": 13, "onset_of_direct_absorption_at_1_per_μm_eV": 3.45, "onset_above_band_gap_eV": 0.01, "onset_of_direct_absorption_at_10_per_μm_eV": 3.65, "direct_absorption_at_589_nm_per_μm": 0, "efficiency_of_an_ideal_solar_cell_0.5_μm_thick_by_direct_absorption_percent": 1.5}, "ground_state": {"method": "r²SCAN+rVV10", "program": "dft", "energy_above_hull_meV_per_atom": 28, "magnetic_order": "none"}, "notes_on_the_results": {"notes": ["Every transition is moved up by 0.48 eV, which without the coupling would make the least direct gap 3.98 eV, as in HSE06. The coupling narrows r²SCAN's least direct gap by 0.53 eV, to 2.97 eV, which the shift makes 3.45 eV. It narrows r²SCAN's band gap by 0.50 eV, and the same change turns the 3.94 eV in HSE06 into 3.44 eV.", "Up to 10 eV, the mean ε₂, smoothed by 0.1 eV, has peaks of 5.9 at 4.4 eV, 8.1 at 6.0 eV and 4.1 at 8.7 eV.", "Without the coupling, by the same functional and shift, absorption would reach 1 per μm at 3.99 eV, which is 0.05 eV above its band gap of 3.94 eV; the index at 589 nm would be 2.27; the Abbe number would be 17.0; a film's efficiency would be 0.0%.", "The remaining notes are on the crystal's structure and ground state.", "The crystal's relaxation moved far from the starting structure."]}, "run_times": {"this_property": ["r²SCAN single point, 2 runs (9 atoms): 7 s (36 k-points) and 14 s (175 k-points) on 4 vCPUs (Intel Xeon).", "r²SCAN single point with band energies, 3 runs (9 atoms, 36 k-points): from 6 s (bands at 19 k-points) to 27 s (bands at 70 k-points) on 4 vCPUs, summing to 44 s.", "HSE06 single point with band energies (9 atoms, 24 k-points, bands at 3 k-points): 30 s on 16 vCPUs (Intel Xeon).", "r²SCAN+SOC single point with band energies (9 atoms, 36 k-points, with a search for the band edges over many further k-points): 9 s on 16 vCPUs (Intel Xeon).", "r²SCAN+SOC single point with independent-particle optics (9 atoms, 80 k-points, 2,160-point k-mesh for the optics, 190 bands): 12 min on 16 vCPUs (AMD EPYC).", "r²SCAN single point with independent-particle optics (9 atoms, 80 k-points, 2,160-point k-mesh for the optics, 95 bands): 28 s on 16 vCPUs (AMD EPYC).", "r²SCAN single point with independent-particle optics (9 atoms, 80 k-points, 95 bands, k·p interpolation between the k-points): 55 s on 4 vCPUs (Intel Xeon).", "Together these used 3.7 vCPU-hours."]}}